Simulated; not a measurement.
{"formula": "InRhF6", "space_group": "R-3", "property": "phonon spectrum", "method": {"name": "harmonic phonons by finite displacements in r²SCAN", "program": "The DFT code for the forces and phonopy 4.13 for the interpolation, with our own scripts for the force constants and sums", "known_error": "In our tests of r²SCAN on insulators without moments, the highest optical frequency at Γ, without any longitudinal shift, was typically 1.3% from the measured one (91 crystals) and the entropy at 298 K 1.2% (62), with nine in ten within about 6 and 4%, but one soft polar mode was 30% too low."}, "notes": ["The force constants are from frozen waves at 4 distinct wavevectors, on a superlattice that is at least 10 Å across.", "The LO–TO splitting is from Born charges and ε∞ found by perturbation theory with r²SCAN.", "The optical frequencies at Γ are without the shift of the longitudinal modes.", "The sums over the modes are given whether or not the crystal survives to each temperature, and leave out anharmonicity and thermal expansion.", "An instability between the calculated wavevectors could be missed, as could a weak one to a uniform strain.", "The Debye temperature is that of a Debye spectrum with the same mean frequency, and can lie far from the usual one, which rests on the sound waves.", "The dispersion's lines are in the reciprocal axes of the conventional cell, and run from Γ up to the wave that doubles the primitive cell. A point with * is interpolated, which is least sure for the lowest branches, and can make a real mode imaginary. At ζ = 0 the longitudinal modes have their shift for that direction.", "Wavevectors q are in the reciprocal axes of the conventional cell.", "The remaining notes are on the crystal's structure and ground state.", "In our tests on compounds of Rh, Ir, Pd, Pt or Au with oxygen or a halogen, the gap in r²SCAN was typically 30 to 50% narrower than HSE06's, which may itself be too wide."], "structure": {"cell": {"a": 5.056, "c": 14.168}, "sites": [["In", "3a", 0, 0, 0], ["Rh", "3b", 0, 0, 0.5], ["F", "18f", 0.0122, 0.3526, 0.2483]], "relaxed_in": "r²SCAN", "starting_structure": "a calculated one, made by putting other elements into a structure from the Materials Project or the Crystallography Open Database and relaxing it with the learned potential PET-OMat"}, "values": {"has_imaginary_modes": false, "highest_frequency_cm-1": 624, "optical_frequencies_at_gamma_cm-1": [144, 144, 168, 168, 173, 207, 207, 229, 247, 270, 291, 291, 370, 377, 377, 525, 526, 526, 529, 529, 603], "highest_longitudinal_frequency_at_gamma_cm-1": 624, "frequencies_at_zone_boundary_cm-1": {"q = (0, 1/2, 1)": [64, 66, 95, 119, 127, 159, 165, 172, 173, 221, 238, 253, 257, 281, 303, 365, 380, 397, 526, 527, 534, 540, 573, 596], "q = (1/2, 0, 1/2)": [86, 98, 107, 115, 119, 126, 142, 173, 200, 204, 232, 261, 296, 315, 323, 341, 342, 370, 500, 504, 552, 555, 602, 610], "q = (0, 0, 3/2)": [91, 91, 114, 114, 123, 147, 147, 153, 204, 222, 222, 242, 312, 312, 321, 346, 346, 351, 500, 500, 557, 557, 603, 622]}, "dispersion_cm-1": {"(ζ, 0, 0)": {"ζ = 0": [0, 0, 0, 144, 144, 168, 173, 184, 207, 212, 229, 247, 270, 291, 291, 370, 377, 388, 525, 526, 526, 529, 603, 617], "ζ = 3/8*": [62, 73, 97, 118, 129, 148, 158, 169, 193, 207, 238, 254, 278, 306, 322, 338, 366, 378, 506, 511, 546, 548, 602, 609], "ζ = 3/4*": [63, 91, 106, 116, 129, 139, 154, 175, 192, 212, 232, 250, 284, 307, 321, 344, 350, 383, 501, 523, 528, 560, 596, 614], "ζ = 9/8*": [66, 76, 101, 121, 131, 148, 158, 168, 201, 219, 225, 245, 295, 299, 314, 348, 365, 367, 505, 508, 549, 552, 600, 620], "ζ = 3/2": [64, 66, 95, 119, 127, 159, 165, 172, 173, 221, 238, 253, 257, 281, 303, 365, 380, 397, 526, 527, 534, 540, 573, 596]}, "(ζ, ζ, 0)": {"ζ = 0": [0, 0, 0, 144, 144, 168, 173, 184, 207, 212, 229, 247, 270, 291, 291, 370, 377, 388, 525, 526, 526, 529, 603, 617], "ζ = 1/6*": [39, 67, 77, 123, 136, 159, 169, 172, 190, 208, 238, 249, 274, 305, 314, 348, 363, 385, 504, 525, 529, 550, 604, 612], "ζ = 1/4*": [58, 91, 103, 113, 130, 136, 158, 166, 188, 216, 238, 256, 272, 316, 322, 330, 360, 385, 500, 524, 531, 553, 600, 608], "ζ = 1/3*": [74, 87, 90, 122, 131, 139, 150, 164, 184, 224, 235, 257, 270, 303, 310, 342, 373, 386, 504, 524, 534, 549, 591, 603], "ζ = 1/2": [64, 66, 95, 119, 127, 159, 165, 172, 173, 221, 238, 253, 257, 281, 303, 365, 380, 397, 526, 527, 534, 540, 573, 596]}, "(0, 0, ζ)": {"ζ = 0": [0, 0, 0, 144, 144, 168, 168, 202, 207, 207, 229, 250, 270, 291, 291, 372, 377, 377, 526, 526, 529, 529, 603, 624], "ζ = 3/8*": [30, 30, 39, 140, 140, 166, 166, 196, 209, 209, 225, 248, 278, 293, 293, 370, 374, 374, 516, 516, 540, 540, 603, 624], "ζ = 3/4*": [57, 57, 75, 130, 130, 160, 160, 182, 214, 214, 217, 245, 295, 300, 300, 364, 364, 365, 507, 507, 549, 549, 603, 623], "ζ = 9/8*": [79, 79, 106, 120, 120, 151, 151, 165, 208, 220, 220, 243, 307, 307, 312, 352, 352, 357, 502, 502, 555, 555, 603, 623], "ζ = 3/2": [91, 91, 114, 114, 123, 147, 147, 153, 204, 222, 222, 242, 312, 312, 321, 346, 346, 351, 500, 500, 557, 557, 603, 622]}}, "density_of_states": {"bin_width_cm-1": 40, "percent_of_modes": [1, 6, 8, 13, 10, 9, 7, 9, 5, 8, 0, 0, 6, 11, 3, 5]}, "mean_frequency_cm-1": 298, "mean_frequency_by_element_cm-1": {"In": 179, "Rh": 261, "F": 324}, "debye_temperature_of_the_mean_frequency_K": 572, "widest_gap_cm-1": 103, "branch_groups": [{"branches": 18, "range_cm-1": [0, 397], "kinetic_energy_percent": {"F": 71, "In": 16, "Rh": 13}}, {"branches": 4, "range_cm-1": [500, 560], "kinetic_energy_percent": {"F": 85, "Rh": 13}}, {"branches": 2, "range_cm-1": [573, 624], "kinetic_energy_percent": {"F": 93}}], "zero_point_energy_meV_per_atom": 55.4, "vibrational_free_energy_meV_per_atom": {"50 K": 55, "100 K": 53, "200 K": 41, "298 K": 21, "600 K": -78, "1000 K": -267}, "vibrational_entropy_J_per_K_mol_atoms": {"50 K": 1.8, "100 K": 6.5, "200 K": 15.8, "298 K": 23.3, "600 K": 38.9, "1000 K": 51.2}, "isochoric_heat_capacity_J_per_K_mol_atoms": {"50 K": 3.9, "100 K": 9.8, "200 K": 17.0, "298 K": 20.5, "600 K": 23.6, "1000 K": 24.4}, "isochoric_specific_heat_at_298_K_J_per_g_K": 0.493, "mean_on_site_force_constant_N_per_m": {"In": 318, "Rh": 591, "F": 149}, "rms_displacement_along_one_axis_at_298_K_Å": {"In": 0.083, "Rh": 0.075, "F": 0.112}, "rms_displacement_along_one_axis_at_0_K_Å": {"In": 0.035, "Rh": 0.033, "F": 0.063}, "rms_displacement_by_axis_at_298_K_Å": {"In": {"c": 0.078, "perpendicular to c": 0.084}, "Rh": {"c": 0.072, "perpendicular to c": 0.077}, "F": {"c": 0.117, "perpendicular to c": 0.109}}}, "ground_state": {"method": "r²SCAN", "program": "dft", "energy_above_hull_meV_per_atom": 19, "magnetic_order": "none"}, "notes_on_the_results": {"notes": ["The zone's boundary is listed only where a wave doubles the cell. The softest mode there has 39% of its kinetic energy on In, 32% on Rh and 29% on F, and moves the atoms mostly perpendicular to c."]}, "run_times": {"this_property": ["r²SCAN single point, 11 runs (8 atoms, 6×6×6 k-mesh): 9 to 19 s each on 4 vCPUs (AMD EPYC), summing to 3.1 min.", "r²SCAN single point, 32 runs (16 atoms, 108 k-points): 8 to 17 s each on 16 vCPUs (AMD EPYC), summing to 5.8 min.", "r²SCAN DFPT permittivity and Born charges with their ground state (8 atoms, 162 k-points, further k-points of its own for the field's response): 10 s on 16 vCPUs (AMD EPYC).", "phonopy, phonon spectrum and thermal properties from given force constants (8 atoms): 4 s on 4 vCPUs (AMD EPYC).", "phonopy, phonon density of states from given force constants (8 atoms): 2 s on 4 vCPUs (AMD EPYC).", "phonopy, phonon dispersion from given force constants (8 atoms): 2 s on 4 vCPUs (AMD EPYC).", "Together these used 1.8 vCPU-hours."]}}